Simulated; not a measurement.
{"formula": "Sc4BBr3Cl2", "space_group": "C2/m", "property": "Bader charges", "method": {"name": "r²SCAN, with Bader's analysis of the density", "program": "our DFT code", "known_error": "In our tests on over 100 crystals, our DFT code's and VASP's mean charges of an element differed by 0.01 e in the median, and by about 0.3 e at most, in perchlorates, where our DFT code's match a calculation with all the electrons."}, "notes": ["A Bader charge is not an oxidation state: in a salt it's usually smaller, and in an alloy it also counts how the atoms share the space.", "Our own script averages the atoms' charges, and gives any maximum of the density on a bond between two like atoms of a non-metal or metalloid to those atoms.", "Electrons between the atoms, as in an electride, count as an atom's unless the density has a maximum there."], "values": {"mean_charges_e": {"Sc": 1.6, "B": -2.5, "Br": -0.78, "Cl": -0.78}, "mean_basin_volumes_Å3": {"Sc": 11.4, "B": 22.4, "Br": 32.7, "Cl": 29.9}}, "structure": {"cell": {"a": 16.735, "b": 3.644, "c": 7.622, "beta": 102.42}, "sites": [["Sc", "4i", 0.14, 0, 0.074], ["Sc", "4i", 0.5007, 0, 0.2045], ["B", "2a", 0, 0, 0], ["Br", "2c", 0, 0, 0.5], ["Br", "4i", 0.3282, 0, 0.1721], ["Cl", "4i", 0.3401, 0, 0.6831]], "relaxed_in": "r²SCAN", "starting_structure": "a calculated one from the Open Quantum Materials Database"}, "ground_state": {"method": "r²SCAN", "program": "our DFT code", "energy_above_hull_meV_per_atom": 0, "magnetic_order": "none"}, "run_times": {"this_property": ["Our DFT code, r²SCAN single point with Bader charges (10 atoms, 450 k-points): 20 s on 16 vCPUs (Intel Xeon)."]}}